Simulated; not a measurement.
{"formula": "ThNp3S4", "space_group": "Cmmm", "property": "relaxed structure and formation energy", "method": {"name": "r²SCAN", "program": "dft", "known_error": "On compounds of Pa to Cm in our tests, with or without rVV10, it missed over 50 measured formation enthalpies by 0.07 to 0.08 eV per atom and 147 volumes by 2.2% on average."}, "notes": ["A learned potential took the relaxation's first steps, and DFT finished it. No distortion of lower symmetry was looked for, except any that an order of spins or orbitals brings, so the crystal may be unstable against one.", "The values with spin–orbit coupling rest on a further run, with no atom moved and the spins started along c. All the others leave it out. With Pa to Cm we haven't tested the coupling's effect on the formation energy against measurement, and it can differ much between functionals and between programs.", "The hull is built from a list of measured and predicted phases of these elements, in the same method. Most of those were relaxed by a learned potential and then loosely by DFT, which in a few left the potential's cell as it was.", "In our tests the cohesive energies of Th to Cm missed by up to 1 eV per atom.", "The states at the Fermi level are averaged over about 0.1 eV.", "A label such as Np1 counts that element's sites, in the structure's order.", "The formation energy is relative to fcc Th, α-Np and orthorhombic S₈.", "Our list of phases has no other structure of this formula, so none was compared.", "A partly filled 5f shell has several states in r²SCAN, and a calculation can end in one that is up to 0.1 eV per atom above the lowest, with another gap and another ranking of the magnetic orders. In our tests, r²SCAN's volumes for metals with moments on uranium, plutonium or americium ran from 6% too small to 15% too large.", "The moments on neptunium are the spins alone, without the orbital moment, which opposes the spin and is usually as large or larger. The real moments on neptunium, and their order, may be quite different, and in many such metals they vanish.", "Thorium and neptunium have no stable isotopes, so this crystal is radioactive.", "DFT can miss strong correlation in the 5f bands of neptunium, so the real states at the Fermi level may be quite different.", "r²SCAN can give a metal moments that are too large, or that the real one lacks, and can choose the wrong order."], "caution": "Some of these results are doubtful; see the notes after them.", "structure": {"cell": {"a": 8.025, "b": 11.32, "c": 3.993}, "sites": [["Th", "2a", 0, 0, 0], ["Np", "2b", 0.5, 0, 0], ["Np", "4f", 0.25, 0.25, 0.5], ["S", "4h", 0.2544, 0, 0.5], ["S", "4i", 0, 0.2522, 0]], "relaxed_in": "r²SCAN", "before_relaxation": {"source": "a calculated one from the Alexandria database", "left_out_as_compressed": true, "compared_with": "the relaxed cell, which is over 3% larger"}}, "values": {"formation_energy_eV_per_atom": -2.07, "energy_above_hull_meV_per_atom": 0, "cohesive_energy_eV_per_atom": 5.93, "band_gap_eV": 0.0, "states_at_fermi_level_per_eV_per_atom": 0.47, "unenhanced_sommerfeld_coefficient_mJ_per_K2_per_mol_of_atoms": 1.11, "density_g_per_cm3": 9.81, "volume_Å3_per_atom": 22.67, "magnetic_order": "ferrimagnetic", "kind_of_order_is_decided_in_this_method": false, "net_moment_μB_per_formula_unit": 4.06, "formation_energy_with_spin_orbit_eV_per_atom": -2.0, "band_gap_with_spin_orbit_eV": 0.0, "states_at_fermi_level_with_spin_orbit_per_eV_per_atom": 0.48, "dimensions_of_bonding": 3, "is_polar": false, "nearest_neighbours_Å": {"Np–S": 2.81, "Th–S": 2.85}, "neighbours": {"Th": "6 S (2 at 2.85 and 4 at 2.86 Å), 2 Th at 3.99 Å and 10 Np (8 at 4.00 and 2 at 4.01 Å) [ThS₆ octahedron]", "Np1": "6 S at 2.81 Å [NpS₆ octahedron]", "Np2": "6 S at 2.83 Å [NpS₆ octahedron]", "S1": "4 Np (2 at 2.81 and 2 at 2.83 Å) and 2 Th at 2.86 Å", "S2": "5 Np (1 at 2.81 and 4 at 2.83 Å) and 1 Th at 2.85 Å"}, "shortest_distances_of_other_pairs_Å": {"Np–Np": 3.99}, "lowest_mixture_of_other_formulas": [{"formula": "NpS", "space_group": "Fm-3m", "share_of_atoms": 0.5, "formation_energy_eV_per_atom": -2.067, "structure_is_from": "the Materials Project"}, {"formula": "ThNpS2", "space_group": "R-3m", "share_of_atoms": 0.5, "formation_energy_eV_per_atom": -2.061, "structure_is_by_analogy": true}], "energy_above_that_mixture_meV_per_atom": -6}, "notes_on_the_results": {"notes": ["Through its 6 S, Th shares edges with 2 Th and 10 Np, and corners with 6 Np. Through its 6 S, Np1 shares edges with 2 Th and 10 Np, and corners with 6 Th. Through its 6 S, Np2 shares edges with 4 Th and 8 Np, and corners with 6 Np (Np–S–Np 179°).", "The magnetic order is undecided, since the lowest states are too close to rank with confidence.", "In its magnetic order, a distortion strains the crystal by up to 0.3%, which is averaged out in the structure that is given."]}, "run_times": {"relaxation_and_ground_state": ["The learned potential PET-OMat, first guess at the structure, which DFT may not use (8 atoms): 13 s on 4 vCPUs (AMD EPYC).", "r²SCAN single point, 6 runs (8 atoms, spin-polarised): from 56 s (54 k-points) to 2.5 min (225 k-points, light settings) on 4 vCPUs (Intel Xeon), summing to 11 min.", "r²SCAN single point, 11 runs (spin-polarised): from 18 s (8 atoms, 225 k-points, light settings) to 3.6 min (16 atoms, 288 k-points) on 16 vCPUs, summing to 14 min.", "r²SCAN relaxation, 3 runs (spin-polarised): from 2.0 min (8 atoms, 240 k-points, 7 steps) to 2.2 min (8 atoms, 224 k-points, 5 steps) on 16 vCPUs, summing to 6.3 min.", "r²SCAN single point with band energies (8 atoms, 576 k-points, bands at 324 k-points, spin-polarised): 2.3 min on 16 vCPUs (Intel Xeon).", "r²SCAN single point with density of states (8 atoms, 120 k-points, 960-point k-mesh for the density of states, spin-polarised): 59 s on 16 vCPUs (Intel Xeon).", "r²SCAN+SOC single point with density of states (8 atoms, 120 k-points, 960-point k-mesh for the density of states): 14 min on 16 vCPUs (Intel Xeon).", "Together these used 11 vCPU-hours."]}}